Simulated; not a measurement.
{"formula": "Ba3Pd2Au2Ge4", "space_group": "Immm", "property": "optical response and colour of a metal", "method": {"name": "r²SCAN", "program": "dft", "known_error": "In our tests on 21 metals, its reflectance near 633 nm missed the measured one by 4 percentage points in the median, but by 19 to 28 in copper, TiN and AuAl₂, and in an earlier test by 38 in VN."}, "notes": ["The spectrum is that of independent particles, without local fields or spin–orbit coupling. The free electrons' damping isn't calculated, but taken as 0.1 eV. The transitions between bands are smeared by 0.1 eV, and their lifetimes, which would smooth peaks and dips, are left out.", "A reflectance is a flat surface's at normal incidence, and the colour is that of its mirror reflection in daylight. They and ε are means over polarisations. The film is free-standing and has that mean ε, and the sunlight is AM1.5G. The sphere is far smaller than the wavelength, and a value for a range is a mean over photon energy.", "The lowest plasmon is taken as the first energy at which ε₁ rises through zero with an ε₂ under 2, or under 5 if that zero is sharp. The strongest peak of energy loss can lie far higher. Over 8 eV ε₁ often grazes zero, so the plasmon can be many eV wide, and another zero could have counted. Its energy hasn't been tested against measurement."], "values": {"unscreened_plasma_energy_of_free_electrons_eV": 2.9, "least_unscreened_plasma_energy_over_polarisations_eV": 2.11, "polarisation_of_plasmon_and_onset": "along a", "lowest_plasmon_eV": 11.5, "interband_onset_eV": null, "reflectance_percent": {"450 nm": 35, "550 nm": 46, "633 nm": 53, "650 nm": 54}, "permittivity_at_633_nm": {"ε1": -4.6, "ε2": 9.9}, "interband_ε2": {"0.5 eV": 38, "0.75 eV": 17, "1 eV": 18, "1.25 eV": 31, "1.5 eV": 26, "2 eV": 9.2, "3 eV": 7.0, "5 eV": 6.5}, "plasmonic_quality_−ε1/ε2_at_633_nm": 0.46, "colour_CIELAB": {"L*": 74, "a*": 4, "b*": 14, "C*": 14}, "sunlight_absorbed_by_an_opaque_piece_percent": 50, "daylight_through_a_10_nm_film_percent": 47, "width_of_hyperbolic_range_eV": 0.0, "absorption_of_a_small_sphere_in_water_um2_per_um3": {"400 to 700 nm": 24, "700 to 1350 nm": 6.8}, "mean_interband_ε2_from_800_to_2500_nm": 24}, "structure": {"cell": {"a": 4.579, "b": 4.699, "c": 25.398}, "sites": [["Ba", "2a", 0, 0, 0], ["Ba", "4j", 0.5, 0, 0.1492], ["Pd", "4i", 0, 0, 0.2482], ["Au", "4j", 0.5, 0, 0.3985], ["Ge", "4i", 0, 0, 0.4505], ["Ge", "4j", 0.5, 0, 0.2922]], "relaxed_in": "r²SCAN", "starting_structure": "a calculated one from the Open Quantum Materials Database"}, "ground_state": {"method": "r²SCAN", "program": "dft", "energy_above_hull_meV_per_atom": 24, "magnetic_order": "none"}, "notes_on_the_results": {"notes": ["The free electrons' plasma energy is 2.90 eV (3.3 along a, 3.1 along b and 2.1 along c). The plasmon is given for light polarised along a, where the crystal conducts best. That polarisation's ε₁ first rises through zero at 0.87 eV, but with an ε₂ of 14 that is too damped to count as a plasmon. The lowest zero that is sharp, or has little loss, is the plasmon at 11.50 eV.", "Up to 8 eV, the mean ε₂ of the transitions between bands has a local peak of 31 at 1.3 eV. For light polarised along a, the ε₂ of the transitions between bands is already over 1 at 0.3 eV, the lowest energy that is looked at, so no onset is given. A clear window, in which it stays under 1 just above the plasmon, is looked for only where the plasmon lies under 5 eV.", "At 633 nm, by axis, ε is −4.4 + 13i along a, 4.6 + 6.9i along b and −14 + 9.6i along c. Depending on the polarisation, it reflects 55% along a, 29% along b and 76% along c, a contrast of 47 points.", "The absorption of a small sphere of it in water has no strong, clear peak between 0.5 and 5 eV, but rises to 70 μm² per μm³ by 5 eV. The sphere's plasmon needs ε₁ near −3.5 and a small ε₂.", "From 1.28 eV to 2.66 eV, ε₁ is negative for one polarisation and positive for another, and that is the widest of several such stretches. But to count as hyperbolic it has to be larger in size than ε₂ in both, and no such range is 0.05 eV wide. Within that stretch it comes nearest at 2.33 eV, where ε is −1.3 + 10i along a, 5.3 + 6.6i along b and −3.8 + 4.4i along c."]}, "run_times": {"this_property": ["r²SCAN single point with independent-particle optics (11 atoms, 240 k-points, 184 bands, k·p interpolation between the k-points): 2.8 min on 4 vCPUs (AMD EPYC)."]}}